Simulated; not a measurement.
{"material": "amorphous La₀.₇Ta₀.₃O₁.₈ on 4H-SiC", "family": "amorphous insulators on GaN and silicon carbide", "design": {"channel": "4H-SiC", "host": "La", "guest": "Ta", "share": 0.3, "nitrogen": 0}, "what": "one periodic stack of amorphous La₀.₇Ta₀.₃O₁.₈ and 4H-SiC(0001), with two interfaces", "formula": "La21Ta9C120H24O66Si120", "method": "Quenched from the melt with the learned potential PET-MAD, and partly relaxed in r²SCAN with the channel's inner planes held. The barriers use this stack's line-up, HSE06 edges for the channel, and dielectric-dependent PBE0 edges for the vibrating glass. The channel is two mirrored halves, whose backs are capped with hydrogen and face each other across a gap.", "check_against_measurements": {"summary": "Barriers for holes were compared with 18 photoemission values from three groups, mostly of simple oxides on GaN. A change of insulator within one group's values was 0.63 eV off, against 1.03 eV for predicting no change, but among the metal oxides alone it was hardly better than predicting no change. Barriers for electrons failed the same check (1.6 eV off, no better than no change), and oxynitrides, the interface's own dipole and the other properties are unchecked.", "properties": {"barrier for holes": {"bar": "missed, with an error in a change of 0.63 eV, where 0.5 was allowed and predicting no change gives 1.03", "least_change_taken_as_resolved": "0.65 eV"}}, "failed": {"barrier for electrons": "an error in a change of 1.63 eV, against a bar of 0.50 and 1.60 for predicting no change"}}, "known_limit": "Against 12 measured cases on GaN and SiC, ten of this method's conduction edges were within about 0.8 eV, as often high as low. MgO's was about 3 eV too low, and that of an oxide of Al and Ti 1.5 eV too high. So a change in the barrier for electrons between insulators was no better than predicting none.", "caveats": ["By our own rule, a cell is partly crystallised if its cations' strongest Bragg peak is over half a perfect crystal's. Glassy ones have 0.15 to 0.4 of it, and some lie between.", "The hybrid's gaps of these glasses can miss those of real films by about 2 eV either way. Silica's is 9.9 eV against a measured 8.9 (Afanas'ev and Stesmans, 2000), and MgO's barriers on GaN are 2.3 eV for holes and 0.1 for electrons, against a measured 1.2 and 2.8 (Supardan and colleagues, 2019)."], "quench_ps": 13.8, "partly_crystallised": false, "strongest_bragg_peak_of_the_cations": 0.301, "barriers_ev": {"electrons": 0.257, "holes": 2.277}, "r2scan_gap_at_one_k_point_ev": 0.637, "largest_force_left_ev_angstrom": 0.167, "structure_from_learned_potential": {"lattice_angstrom": [[9.228, 5.328, 0.0], [-9.228, 5.328, 0.0], [0.0, 0.0, 45.172]], "sites_fractional": [["Si", 0.9997, 0.4986, 0.6053], ["Si", 0.1633, 0.8291, 0.6067], ["Si", 0.0007, 0.996, 0.6085], ["Si", 0.1655, 0.3335, 0.6064], ["Si", 0.3321, 0.6648, 0.6049], ["Si", 0.3355, 0.169, 0.6079], ["Si", 0.5001, 0.5026, 0.6065], ["Si", 0.6653, 0.8326, 0.6072], ["Si", 0.4932, 0.9948, 0.6072], ["Si", 0.6686, 0.3275, 0.6061], ["Si", 0.8291, 0.6629, 0.6083], ["Si", 0.836, 0.1662, 0.6058], ["C", 0.1659, 0.6649, 0.592], ["C", 0.3305, 0.9994, 0.5929], ["C", 0.1666, 0.166, 0.5938], ["C", 0.3325, 0.4979, 0.592], ["C", 0.4991, 0.8325, 0.5925], ["C", 0.5022, 0.3347, 0.5932], ["C", 0.6659, 0.6671, 0.5926], ["C", 0.8344, 0.9983, 0.5933], ["C", 0.6647, 0.1596, 0.5925], ["C", 0.8327, 0.4985, 0.5928], ["C", 0.9969, 0.8291, 0.5931], ["C", 0.9998, 0.3325, 0.5915], ["Si", 0.1667, 0.6665, 0.5506], ["Si", 0.3328, 0.0002, 0.5513], ["Si", 0.1665, 0.1662, 0.5516], ["Si", 0.3333, 0.5, 0.5506], ["Si", 0.4997, 0.8331, 0.5509], ["Si", 0.5002, 0.3336, 0.5514], ["Si", 0.6669, 0.6669, 0.5512], ["Si", 0.8336, 0.9994, 0.5514], ["Si", 0.666, 0.165, 0.551], ["Si", 0.8331, 0.5002, 0.5511], ["Si", 0.9991, 0.8326, 0.5515], ["Si", 0.9999, 0.333, 0.5505], ["C", 0.1667, 0.5, 0.5371], ["C", 0.3333, 0.8333, 0.5371], ["C", 0.1667, 1.0, 0.5371], ["C", 0.3333, 0.3333, 0.5371], ["C", 0.5, 0.6667, 0.5371], ["C", 0.5, 0.1667, 0.5371], ["C", 0.6667, 0.5, 0.5371], ["C", 0.8333, 0.8333, 0.5371], ["C", 0.6667, 1.0, 0.5371], ["C", 0.8333, 0.3333, 0.5371], ["C", 0.0, 0.6667, 0.5371], ["C", 0.0, 0.1667, 0.5371], ["Si", 0.1667, 0.5, 0.4952], ["Si", 0.3333, 0.8333, 0.4952], ["Si", 0.1667, 1.0, 0.4952], ["Si", 0.3333, 0.3333, 0.4952], ["Si", 0.5, 0.6667, 0.4952], ["Si", 0.5, 0.1667, 0.4952], ["Si", 0.6667, 0.5, 0.4952], ["Si", 0.8333, 0.8333, 0.4952], ["Si", 0.6667, 1.0, 0.4952], ["Si", 0.8333, 0.3333, 0.4952], ["Si", 0.0, 0.6667, 0.4952], ["Si", 0.0, 0.1667, 0.4952], ["C", 0.1667, 0.6667, 0.4812], ["C", 0.3333, 0.0, 0.4812], ["C", 0.1667, 0.1667, 0.4812], ["C", 0.3333, 0.5, 0.4812], ["C", 0.5, 0.8333, 0.4812], ["C", 0.5, 0.3333, 0.4812], ["C", 0.6667, 0.6667, 0.4812], ["C", 0.8333, 0.0, 0.4812], ["C", 0.6667, 0.1667, 0.4812], ["C", 0.8333, 0.5, 0.4812], ["C", 0.0, 0.8333, 0.4812], ["C", 0.0, 0.3333, 0.4812], ["Si", 0.1667, 0.6667, 0.4394], ["Si", 0.3333, 0.0, 0.4394], ["Si", 0.1667, 0.1667, 0.4394], ["Si", 0.3333, 0.5, 0.4394], ["Si", 0.5, 0.8333, 0.4394], ["Si", 0.5, 0.3333, 0.4394], ["Si", 0.6667, 0.6667, 0.4394], ["Si", 0.8333, 0.0, 0.4394], ["Si", 0.6667, 0.1667, 0.4394], ["Si", 0.8333, 0.5, 0.4394], ["Si", 0.0, 0.8333, 0.4394], ["Si", 0.0, 0.3333, 0.4394], ["C", 1.0, 0.5, 0.4256], ["C", 0.1667, 0.8333, 0.4256], ["C", 0.0, 0.0, 0.4256], ["C", 0.1667, 0.3333, 0.4256], ["C", 0.3333, 0.6667, 0.4256], ["C", 0.3333, 0.1667, 0.4256], ["C", 0.5, 0.5, 0.4256], ["C", 0.6667, 0.8333, 0.4256], ["C", 0.5, 1.0, 0.4256], ["C", 0.6667, 0.3333, 0.4256], ["C", 0.8333, 0.6667, 0.4256], ["C", 0.8333, 0.1667, 0.4256], ["Si", 1.0, 0.5, 0.3837], ["Si", 0.1667, 0.8333, 0.3837], ["Si", 0.0, 0.0, 0.3837], ["Si", 0.1667, 0.3333, 0.3837], ["Si", 0.3333, 0.6667, 0.3837], ["Si", 0.3333, 0.1667, 0.3837], ["Si", 0.5, 0.5, 0.3837], ["Si", 0.6667, 0.8333, 0.3837], ["Si", 0.5, 1.0, 0.3837], ["Si", 0.6667, 0.3333, 0.3837], ["Si", 0.8333, 0.6667, 0.3837], ["Si", 0.8333, 0.1667, 0.3837], ["C", 0.1667, 0.6667, 0.3697], ["C", 0.3333, 0.0, 0.3697], ["C", 0.1667, 0.1667, 0.3697], ["C", 0.3333, 0.5, 0.3697], ["C", 0.5, 0.8333, 0.3697], ["C", 0.5, 0.3333, 0.3697], ["C", 0.6667, 0.6667, 0.3697], ["C", 0.8333, 0.0, 0.3697], ["C", 0.6667, 0.1667, 0.3697], ["C", 0.8333, 0.5, 0.3697], ["C", 0.0, 0.8333, 0.3697], ["C", 0.0, 0.3333, 0.3697], ["H", 0.1667, 0.6667, 0.3461], ["H", 0.3333, 0.0, 0.3461], ["H", 0.1667, 0.1667, 0.3461], ["H", 0.3333, 0.5, 0.3461], ["H", 0.5, 0.8333, 0.3461], ["H", 0.5, 0.3333, 0.3461], ["H", 0.6667, 0.6667, 0.3461], ["H", 0.8333, 0.0, 0.3461], ["H", 0.6667, 0.1667, 0.3461], ["H", 0.8333, 0.5, 0.3461], ["H", 0.0, 0.8333, 0.3461], ["H", 0.0, 0.3333, 0.3461], ["Si", 0.9996, 0.4965, 0.0014], ["Si", 0.157, 0.8237, 0.9987], ["Si", 0.998, 0.9973, 0.9981], ["Si", 0.169, 0.34, 0.0002], ["Si", 0.3314, 0.6688, 0.0011], ["Si", 0.3326, 0.1716, 0.9984], ["Si", 0.4979, 0.5075, 0.9985], ["Si", 0.6631, 0.8454, 0.0006], ["Si", 0.4907, 0.9985, 0.9987], ["Si", 0.6675, 0.3318, 0.9986], ["Si", 0.8295, 0.6635, 0.9977], ["Si", 0.8385, 0.1694, 0.0001], ["C", 0.1644, 0.6653, 0.0145], ["C", 0.3254, 0.9993, 0.0124], ["C", 0.1649, 0.1682, 0.0123], ["C", 0.3341, 0.5033, 0.0144], ["C", 0.4945, 0.8362, 0.0145], ["C", 0.501, 0.3381, 0.0119], ["C", 0.6659, 0.6724, 0.0118], ["C", 0.8358, 0.0026, 0.014], ["C", 0.6647, 0.1639, 0.0125], ["C", 0.8314, 0.4994, 0.0132], ["C", 0.9949, 0.83, 0.0127], ["C", 0.0013, 0.3331, 0.015], ["Si", 0.1664, 0.6668, 0.056], ["Si", 0.3317, 0.9998, 0.055], ["Si", 0.1662, 0.1666, 0.055], ["Si", 0.3337, 0.5004, 0.056], ["Si", 0.499, 0.8342, 0.056], ["Si", 0.5002, 0.3343, 0.0549], ["Si", 0.6668, 0.6676, 0.0549], ["Si", 0.8343, 0.0005, 0.0557], ["Si", 0.6662, 0.166, 0.0551], ["Si", 0.8327, 0.5001, 0.0554], ["Si", 0.9989, 0.8326, 0.0551], ["Si", 0.0002, 0.333, 0.0563], ["C", 0.1667, 0.5, 0.0696], ["C", 0.3333, 0.8333, 0.0696], ["C", 0.1667, 1.0, 0.0696], ["C", 0.3333, 0.3333, 0.0696], ["C", 0.5, 0.6667, 0.0696], ["C", 0.5, 0.1667, 0.0696], ["C", 0.6667, 0.5, 0.0696], ["C", 0.8333, 0.8333, 0.0696], ["C", 0.6667, 1.0, 0.0696], ["C", 0.8333, 0.3333, 0.0696], ["C", 0.0, 0.6667, 0.0696], ["C", 0.0, 0.1667, 0.0696], ["Si", 0.1667, 0.5, 0.1115], ["Si", 0.3333, 0.8333, 0.1115], ["Si", 0.1667, 1.0, 0.1115], ["Si", 0.3333, 0.3333, 0.1115], ["Si", 0.5, 0.6667, 0.1115], ["Si", 0.5, 0.1667, 0.1115], ["Si", 0.6667, 0.5, 0.1115], ["Si", 0.8333, 0.8333, 0.1115], ["Si", 0.6667, 1.0, 0.1115], ["Si", 0.8333, 0.3333, 0.1115], ["Si", 0.0, 0.6667, 0.1115], ["Si", 0.0, 0.1667, 0.1115], ["C", 0.1667, 0.6667, 0.1254], ["C", 0.3333, 0.0, 0.1254], ["C", 0.1667, 0.1667, 0.1254], ["C", 0.3333, 0.5, 0.1254], ["C", 0.5, 0.8333, 0.1254], ["C", 0.5, 0.3333, 0.1254], ["C", 0.6667, 0.6667, 0.1254], ["C", 0.8333, 0.0, 0.1254], ["C", 0.6667, 0.1667, 0.1254], ["C", 0.8333, 0.5, 0.1254], ["C", 0.0, 0.8333, 0.1254], ["C", 0.0, 0.3333, 0.1254], ["Si", 0.1667, 0.6667, 0.1672], ["Si", 0.3333, 0.0, 0.1672], ["Si", 0.1667, 0.1667, 0.1672], ["Si", 0.3333, 0.5, 0.1672], ["Si", 0.5, 0.8333, 0.1672], ["Si", 0.5, 0.3333, 0.1672], ["Si", 0.6667, 0.6667, 0.1672], ["Si", 0.8333, 0.0, 0.1672], ["Si", 0.6667, 0.1667, 0.1672], ["Si", 0.8333, 0.5, 0.1672], ["Si", 0.0, 0.8333, 0.1672], ["Si", 0.0, 0.3333, 0.1672], ["C", 1.0, 0.5, 0.181], ["C", 0.1667, 0.8333, 0.181], ["C", 0.0, 0.0, 0.181], ["C", 0.1667, 0.3333, 0.181], ["C", 0.3333, 0.6667, 0.181], ["C", 0.3333, 0.1667, 0.181], ["C", 0.5, 0.5, 0.181], ["C", 0.6667, 0.8333, 0.181], ["C", 0.5, 1.0, 0.181], ["C", 0.6667, 0.3333, 0.181], ["C", 0.8333, 0.6667, 0.181], ["C", 0.8333, 0.1667, 0.181], ["Si", 1.0, 0.5, 0.223], ["Si", 0.1667, 0.8333, 0.223], ["Si", 0.0, 0.0, 0.223], ["Si", 0.1667, 0.3333, 0.223], ["Si", 0.3333, 0.6667, 0.223], ["Si", 0.3333, 0.1667, 0.223], ["Si", 0.5, 0.5, 0.223], ["Si", 0.6667, 0.8333, 0.223], ["Si", 0.5, 1.0, 0.223], ["Si", 0.6667, 0.3333, 0.223], ["Si", 0.8333, 0.6667, 0.223], ["Si", 0.8333, 0.1667, 0.223], ["C", 0.1667, 0.6667, 0.2369], ["C", 0.3333, 0.0, 0.2369], ["C", 0.1667, 0.1667, 0.2369], ["C", 0.3333, 0.5, 0.2369], ["C", 0.5, 0.8333, 0.2369], ["C", 0.5, 0.3333, 0.2369], ["C", 0.6667, 0.6667, 0.2369], ["C", 0.8333, 0.0, 0.2369], ["C", 0.6667, 0.1667, 0.2369], ["C", 0.8333, 0.5, 0.2369], ["C", 0.0, 0.8333, 0.2369], ["C", 0.0, 0.3333, 0.2369], ["H", 0.1667, 0.6667, 0.2606], ["H", 0.3333, 0.0, 0.2606], ["H", 0.1667, 0.1667, 0.2606], ["H", 0.3333, 0.5, 0.2606], ["H", 0.5, 0.8333, 0.2606], ["H", 0.5, 0.3333, 0.2606], ["H", 0.6667, 0.6667, 0.2606], ["H", 0.8333, 0.0, 0.2606], ["H", 0.6667, 0.1667, 0.2606], ["H", 0.8333, 0.5, 0.2606], ["H", 0.0, 0.8333, 0.2606], ["H", 0.0, 0.3333, 0.2606], ["La", 0.2582, 0.9854, 0.9319], ["O", 0.3322, 0.6808, 0.8041], ["O", 0.1719, 0.544, 0.9102], ["O", 0.9815, 0.1096, 0.8155], ["Ta", 0.6565, 0.886, 0.7419], ["O", 0.5283, 0.4918, 0.7655], ["La", 0.9462, 0.5574, 0.929], ["O", 0.7091, 0.5916, 0.7093], ["O", 0.8576, 0.1779, 0.9638], ["La", 0.9196, 0.323, 0.7444], ["O", 0.2472, 0.0701, 0.7821], ["O", 0.2236, 0.3887, 0.8308], ["O", 0.4486, 0.7408, 0.7504], ["O", 0.9468, 0.346, 0.7956], ["O", 0.4415, 0.9689, 0.7868], ["O", 0.2955, 0.3621, 0.9114], ["Ta", 0.9768, 0.2677, 0.8345], ["La", 0.2726, 0.9856, 0.6766], ["O", 0.1555, 0.799, 0.7936], ["La", 0.5693, 0.8942, 0.8209], ["O", 0.6717, 0.3248, 0.9622], ["O", 0.357, 0.8795, 0.8446], ["O", 0.706, 0.3659, 0.748], ["O", 0.1432, 0.3025, 0.7489], ["La", 0.3148, 0.4775, 0.7843], ["O", 0.6946, 0.0748, 0.735], ["O", 0.4656, 0.6572, 0.9085], ["O", 0.5005, 0.1526, 0.6975], ["La", 0.9267, 0.9562, 0.8658], ["Ta", 0.3137, 0.5339, 0.9341], ["O", 0.161, 0.8174, 0.6421], ["O", 0.7087, 0.897, 0.7827], ["O", 0.4909, 0.5228, 0.9614], ["O", 0.8236, 0.7718, 0.8271], ["O", 0.8309, 0.8873, 0.7333], ["O", 0.378, 0.4131, 0.6988], ["La", 0.7126, 0.7686, 0.9323], ["La", 0.8278, 0.8307, 0.6777], ["O", 0.8545, 0.182, 0.6421], ["La", 0.6418, 0.2672, 0.8612], ["O", 0.0043, 0.4901, 0.6414], ["La", 0.6592, 0.0794, 0.6786], ["Ta", 0.7047, 0.5392, 0.7488], ["O", 0.0333, 0.2195, 0.8716], ["O", 0.7843, 0.6991, 0.8849], ["O", 0.5327, 0.6588, 0.8404], ["Ta", 0.6757, 0.6075, 0.8506], ["O", 0.2956, 0.8827, 0.7332], ["La", 0.2818, 0.6007, 0.861], ["La", 0.2818, 0.2409, 0.8651], ["O", 0.998, 0.9908, 0.9616], ["Ta", 0.0054, 0.3528, 0.6682], ["O", 0.3318, 0.6656, 0.9647], ["La", 0.435, 0.1292, 0.7498], ["La", 0.966, 0.5719, 0.809], ["La", 0.5308, 0.366, 0.9285], ["O", 0.7628, 0.3565, 0.905], ["La", 0.5783, 0.3868, 0.6749], ["O", 0.81, 0.6538, 0.644], ["O", 0.4722, 0.9974, 0.9623], ["O", 0.4786, 0.9819, 0.6432], ["O", 0.1614, 0.3505, 0.6422], ["O", 0.6562, 0.8787, 0.9655], ["O", 0.1214, 0.0411, 0.8986], ["O", 0.7703, 0.1508, 0.8415], ["O", 0.1328, 0.9745, 0.8378], ["O", 0.0321, 0.473, 0.848], ["La", 0.6696, 0.1092, 0.9329], ["O", 0.4268, 0.1755, 0.8314], ["O", 0.004, 0.1824, 0.6921], ["O", 0.1374, 0.7961, 0.9627], ["O", 0.5384, 0.428, 0.8719], ["O", 0.221, 0.1176, 0.715], ["O", 0.6596, 0.8347, 0.6432], ["O", 0.999, 0.9832, 0.6441], ["O", 0.4606, 0.15, 0.9018], ["Ta", 0.2928, 0.9854, 0.8187], ["O", 0.7969, 0.9906, 0.9069], ["O", 0.8684, 0.6683, 0.7694], ["O", 0.1839, 0.3633, 0.9638], ["O", 0.6014, 0.8285, 0.6992], ["O", 0.8202, 0.6495, 0.9607], ["O", 0.4928, 0.5116, 0.6427], ["O", 0.3377, 0.1832, 0.9616], ["O", 0.0035, 0.4823, 0.9658], ["La", 0.0377, 0.1782, 0.9292], ["O", 0.347, 0.1774, 0.6438], ["O", 0.8501, 0.3245, 0.6932], ["Ta", 0.2845, 0.7654, 0.7661], ["Ta", 0.1885, 0.2711, 0.7109], ["O", 0.1594, 0.4637, 0.6953], ["O", 0.7349, 0.4851, 0.8305], ["La", 0.4026, 0.6219, 0.6745], ["La", 0.9722, 0.9281, 0.7846], ["O", 0.6746, 0.3105, 0.6413], ["O", 0.131, 0.5778, 0.7584]]}, "structure_after_r2scan": {"lattice_angstrom": [[9.228, 5.328, 0.0], [-9.228, 5.328, 0.0], [0.0, 0.0, 45.172]], "sites_fractional": [["Si", 1.0, 0.498, 0.6055], ["Si", 0.1649, 0.8316, 0.6076], ["Si", 0.0018, 0.9965, 0.6088], ["Si", 0.1657, 0.3324, 0.6066], ["Si", 0.3325, 0.6656, 0.5975], ["Si", 0.3364, 0.1698, 0.6086], ["Si", 0.5036, 0.5035, 0.6069], ["Si", 0.6687, 0.8324, 0.6078], ["Si", 0.4949, 0.9965, 0.6079], ["Si", 0.6699, 0.327, 0.6067], ["Si", 0.8303, 0.6621, 0.6087], ["Si", 0.8381, 0.1671, 0.6063], ["C", 0.1657, 0.666, 0.592], ["C", 0.3321, 0.0002, 0.5935], ["C", 0.1678, 0.1663, 0.5941], ["C", 0.3339, 0.4983, 0.5924], ["C", 0.5009, 0.833, 0.5931], ["C", 0.5033, 0.335, 0.5938], ["C", 0.6678, 0.6673, 0.5928], ["C", 0.8354, 0.9988, 0.5937], ["C", 0.666, 0.1596, 0.593], ["C", 0.8337, 0.4983, 0.5931], ["C", 0.9982, 0.8293, 0.5936], ["C", 0.0013, 0.3332, 0.5917], ["Si", 0.1656, 0.6667, 0.5498], ["Si", 0.3329, 0.0009, 0.5516], ["Si", 0.1662, 0.1657, 0.5518], ["Si", 0.3334, 0.499, 0.5498], ["Si", 0.5011, 0.8342, 0.5502], ["Si", 0.501, 0.3337, 0.5516], ["Si", 0.6678, 0.667, 0.5513], ["Si", 0.8341, 0.9994, 0.5516], ["Si", 0.6662, 0.1652, 0.5512], ["Si", 0.8329, 0.4997, 0.5513], ["Si", 0.9993, 0.8328, 0.5518], ["Si", 0.9994, 0.3324, 0.5506], ["C", 0.1667, 0.5, 0.5371], ["C", 0.3333, 0.8333, 0.5371], ["C", 0.1667, 1.0, 0.5371], ["C", 0.3333, 0.3333, 0.5371], ["C", 0.5, 0.6667, 0.5371], ["C", 0.5, 0.1667, 0.5371], ["C", 0.6667, 0.5, 0.5371], ["C", 0.8333, 0.8333, 0.5371], ["C", 0.6667, 1.0, 0.5371], ["C", 0.8333, 0.3333, 0.5371], ["C", 0.0, 0.6667, 0.5371], ["C", 0.0, 0.1667, 0.5371], ["Si", 0.1667, 0.5, 0.4952], ["Si", 0.3333, 0.8333, 0.4952], ["Si", 0.1667, 1.0, 0.4952], ["Si", 0.3333, 0.3333, 0.4952], ["Si", 0.5, 0.6667, 0.4952], ["Si", 0.5, 0.1667, 0.4952], ["Si", 0.6667, 0.5, 0.4952], ["Si", 0.8333, 0.8333, 0.4952], ["Si", 0.6667, 1.0, 0.4952], ["Si", 0.8333, 0.3333, 0.4952], ["Si", 0.0, 0.6667, 0.4952], ["Si", 0.0, 0.1667, 0.4952], ["C", 0.1667, 0.6667, 0.4812], ["C", 0.3333, 0.0, 0.4812], ["C", 0.1667, 0.1667, 0.4812], ["C", 0.3333, 0.5, 0.4812], ["C", 0.5, 0.8333, 0.4812], ["C", 0.5, 0.3333, 0.4812], ["C", 0.6667, 0.6667, 0.4812], ["C", 0.8333, 0.0, 0.4812], ["C", 0.6667, 0.1667, 0.4812], ["C", 0.8333, 0.5, 0.4812], ["C", 0.0, 0.8333, 0.4812], ["C", 0.0, 0.3333, 0.4812], ["Si", 0.1667, 0.6667, 0.4394], ["Si", 0.3333, 0.0, 0.4394], ["Si", 0.1667, 0.1667, 0.4394], ["Si", 0.3333, 0.5, 0.4394], ["Si", 0.5, 0.8333, 0.4394], ["Si", 0.5, 0.3333, 0.4394], ["Si", 0.6667, 0.6667, 0.4394], ["Si", 0.8333, 0.0, 0.4394], ["Si", 0.6667, 0.1667, 0.4394], ["Si", 0.8333, 0.5, 0.4394], ["Si", 0.0, 0.8333, 0.4394], ["Si", 0.0, 0.3333, 0.4394], ["C", 1.0, 0.5, 0.4256], ["C", 0.1667, 0.8333, 0.4256], ["C", 0.0, 0.0, 0.4256], ["C", 0.1667, 0.3333, 0.4256], ["C", 0.3333, 0.6667, 0.4256], ["C", 0.3333, 0.1667, 0.4256], ["C", 0.5, 0.5, 0.4256], ["C", 0.6667, 0.8333, 0.4256], ["C", 0.5, 1.0, 0.4256], ["C", 0.6667, 0.3333, 0.4256], ["C", 0.8333, 0.6667, 0.4256], ["C", 0.8333, 0.1667, 0.4256], ["Si", 1.0, 0.5, 0.3837], ["Si", 0.1667, 0.8333, 0.3837], ["Si", 0.0, 0.0, 0.3837], ["Si", 0.1667, 0.3333, 0.3837], ["Si", 0.3333, 0.6667, 0.3837], ["Si", 0.3333, 0.1667, 0.3837], ["Si", 0.5, 0.5, 0.3837], ["Si", 0.6667, 0.8333, 0.3837], ["Si", 0.5, 1.0, 0.3837], ["Si", 0.6667, 0.3333, 0.3837], ["Si", 0.8333, 0.6667, 0.3837], ["Si", 0.8333, 0.1667, 0.3837], ["C", 0.1667, 0.6667, 0.3697], ["C", 0.3333, 0.0, 0.3697], ["C", 0.1667, 0.1667, 0.3697], ["C", 0.3333, 0.5, 0.3697], ["C", 0.5, 0.8333, 0.3697], ["C", 0.5, 0.3333, 0.3697], ["C", 0.6667, 0.6667, 0.3697], ["C", 0.8333, 0.0, 0.3697], ["C", 0.6667, 0.1667, 0.3697], ["C", 0.8333, 0.5, 0.3697], ["C", 0.0, 0.8333, 0.3697], ["C", 0.0, 0.3333, 0.3697], ["H", 0.1667, 0.6667, 0.3461], ["H", 0.3333, 0.0, 0.3461], ["H", 0.1667, 0.1667, 0.3461], ["H", 0.3333, 0.5, 0.3461], ["H", 0.5, 0.8333, 0.3461], ["H", 0.5, 0.3333, 0.3461], ["H", 0.6667, 0.6667, 0.3461], ["H", 0.8333, 0.0, 0.3461], ["H", 0.6667, 0.1667, 0.3461], ["H", 0.8333, 0.5, 0.3461], ["H", 0.0, 0.8333, 0.3461], ["H", 0.0, 0.3333, 0.3461], ["Si", 0.9998, 0.4976, 0.0016], ["Si", 0.1603, 0.8265, 0.9991], ["Si", 0.9956, 0.9946, 0.999], ["Si", 0.1703, 0.3418, 0.0005], ["Si", 0.3328, 0.669, 0.0017], ["Si", 0.3317, 0.1691, 0.9981], ["Si", 0.4993, 0.507, 0.9992], ["Si", 0.664, 0.8444, 0.0013], ["Si", 0.4945, 0.999, 0.9993], ["Si", 0.6684, 0.3305, 0.9995], ["Si", 0.8312, 0.6623, 0.9984], ["Si", 0.8415, 0.1698, 0.0008], ["C", 0.1654, 0.6661, 0.0146], ["C", 0.3283, 0.0001, 0.0126], ["C", 0.1647, 0.1678, 0.0121], ["C", 0.3356, 0.5036, 0.0149], ["C", 0.4958, 0.8359, 0.0151], ["C", 0.5006, 0.3364, 0.012], ["C", 0.6676, 0.6721, 0.0123], ["C", 0.8357, 0.0019, 0.0148], ["C", 0.6672, 0.164, 0.0132], ["C", 0.8317, 0.4985, 0.0138], ["C", 0.9966, 0.8295, 0.0132], ["C", 0.003, 0.335, 0.0153], ["Si", 0.1665, 0.6668, 0.0559], ["Si", 0.332, 0.9998, 0.055], ["Si", 0.166, 0.1665, 0.0549], ["Si", 0.3338, 0.5004, 0.0561], ["Si", 0.4991, 0.834, 0.0562], ["Si", 0.4999, 0.3339, 0.0548], ["Si", 0.6671, 0.6677, 0.055], ["Si", 0.8341, 0.0004, 0.0559], ["Si", 0.6667, 0.1658, 0.0553], ["Si", 0.8329, 0.4999, 0.0555], ["Si", 0.9991, 0.8323, 0.0552], ["Si", 0.0006, 0.3333, 0.0563], ["C", 0.1667, 0.5, 0.0696], ["C", 0.3333, 0.8333, 0.0696], ["C", 0.1667, 1.0, 0.0696], ["C", 0.3333, 0.3333, 0.0696], ["C", 0.5, 0.6667, 0.0696], ["C", 0.5, 0.1667, 0.0696], ["C", 0.6667, 0.5, 0.0696], ["C", 0.8333, 0.8333, 0.0696], ["C", 0.6667, 1.0, 0.0696], ["C", 0.8333, 0.3333, 0.0696], ["C", 0.0, 0.6667, 0.0696], ["C", 0.0, 0.1667, 0.0696], ["Si", 0.1667, 0.5, 0.1115], ["Si", 0.3333, 0.8333, 0.1115], ["Si", 0.1667, 1.0, 0.1115], ["Si", 0.3333, 0.3333, 0.1115], ["Si", 0.5, 0.6667, 0.1115], ["Si", 0.5, 0.1667, 0.1115], ["Si", 0.6667, 0.5, 0.1115], ["Si", 0.8333, 0.8333, 0.1115], ["Si", 0.6667, 1.0, 0.1115], ["Si", 0.8333, 0.3333, 0.1115], ["Si", 0.0, 0.6667, 0.1115], ["Si", 0.0, 0.1667, 0.1115], ["C", 0.1667, 0.6667, 0.1254], ["C", 0.3333, 0.0, 0.1254], ["C", 0.1667, 0.1667, 0.1254], ["C", 0.3333, 0.5, 0.1254], ["C", 0.5, 0.8333, 0.1254], ["C", 0.5, 0.3333, 0.1254], ["C", 0.6667, 0.6667, 0.1254], ["C", 0.8333, 0.0, 0.1254], ["C", 0.6667, 0.1667, 0.1254], ["C", 0.8333, 0.5, 0.1254], ["C", 0.0, 0.8333, 0.1254], ["C", 0.0, 0.3333, 0.1254], ["Si", 0.1667, 0.6667, 0.1672], ["Si", 0.3333, 0.0, 0.1672], ["Si", 0.1667, 0.1667, 0.1672], ["Si", 0.3333, 0.5, 0.1672], ["Si", 0.5, 0.8333, 0.1672], ["Si", 0.5, 0.3333, 0.1672], ["Si", 0.6667, 0.6667, 0.1672], ["Si", 0.8333, 0.0, 0.1672], ["Si", 0.6667, 0.1667, 0.1672], ["Si", 0.8333, 0.5, 0.1672], ["Si", 0.0, 0.8333, 0.1672], ["Si", 0.0, 0.3333, 0.1672], ["C", 1.0, 0.5, 0.181], ["C", 0.1667, 0.8333, 0.181], ["C", 0.0, 0.0, 0.181], ["C", 0.1667, 0.3333, 0.181], ["C", 0.3333, 0.6667, 0.181], ["C", 0.3333, 0.1667, 0.181], ["C", 0.5, 0.5, 0.181], ["C", 0.6667, 0.8333, 0.181], ["C", 0.5, 1.0, 0.181], ["C", 0.6667, 0.3333, 0.181], ["C", 0.8333, 0.6667, 0.181], ["C", 0.8333, 0.1667, 0.181], ["Si", 1.0, 0.5, 0.223], ["Si", 0.1667, 0.8333, 0.223], ["Si", 0.0, 0.0, 0.223], ["Si", 0.1667, 0.3333, 0.223], ["Si", 0.3333, 0.6667, 0.223], ["Si", 0.3333, 0.1667, 0.223], ["Si", 0.5, 0.5, 0.223], ["Si", 0.6667, 0.8333, 0.223], ["Si", 0.5, 1.0, 0.223], ["Si", 0.6667, 0.3333, 0.223], ["Si", 0.8333, 0.6667, 0.223], ["Si", 0.8333, 0.1667, 0.223], ["C", 0.1667, 0.6667, 0.2369], ["C", 0.3333, 0.0, 0.2369], ["C", 0.1667, 0.1667, 0.2369], ["C", 0.3333, 0.5, 0.2369], ["C", 0.5, 0.8333, 0.2369], ["C", 0.5, 0.3333, 0.2369], ["C", 0.6667, 0.6667, 0.2369], ["C", 0.8333, 0.0, 0.2369], ["C", 0.6667, 0.1667, 0.2369], ["C", 0.8333, 0.5, 0.2369], ["C", 0.0, 0.8333, 0.2369], ["C", 0.0, 0.3333, 0.2369], ["H", 0.1667, 0.6667, 0.2606], ["H", 0.3333, 0.0, 0.2606], ["H", 0.1667, 0.1667, 0.2606], ["H", 0.3333, 0.5, 0.2606], ["H", 0.5, 0.8333, 0.2606], ["H", 0.5, 0.3333, 0.2606], ["H", 0.6667, 0.6667, 0.2606], ["H", 0.8333, 0.0, 0.2606], ["H", 0.6667, 0.1667, 0.2606], ["H", 0.8333, 0.5, 0.2606], ["H", 0.0, 0.8333, 0.2606], ["H", 0.0, 0.3333, 0.2606], ["La", 0.2865, 0.9814, 0.9302], ["O", 0.3421, 0.6739, 0.8037], ["O", 0.1901, 0.5646, 0.9109], ["O", 0.0177, 0.1149, 0.8214], ["Ta", 0.6914, 0.9084, 0.7415], ["O", 0.5236, 0.4302, 0.7654], ["La", 0.9641, 0.5715, 0.928], ["O", 0.7258, 0.5837, 0.7128], ["O", 0.8673, 0.1796, 0.9648], ["La", 0.9468, 0.3226, 0.7436], ["O", 0.259, 0.0683, 0.7846], ["O", 0.2319, 0.3928, 0.8328], ["O", 0.5053, 0.7642, 0.7586], ["O", 0.9957, 0.3515, 0.7947], ["O", 0.4503, 0.9688, 0.7891], ["O", 0.3089, 0.3702, 0.9127], ["Ta", 0.9936, 0.2741, 0.8363], ["La", 0.2895, 0.9891, 0.6767], ["O", 0.1699, 0.7842, 0.7893], ["La", 0.5939, 0.8734, 0.8172], ["O", 0.6712, 0.3189, 0.9633], ["O", 0.3616, 0.8613, 0.8458], ["O", 0.788, 0.4102, 0.7595], ["O", 0.1603, 0.2895, 0.7481], ["La", 0.3142, 0.4629, 0.7861], ["O", 0.7176, 0.092, 0.7325], ["O", 0.4845, 0.6678, 0.9105], ["O", 0.5179, 0.1717, 0.6994], ["La", 0.9459, 0.9637, 0.8672], ["Ta", 0.3281, 0.5434, 0.9345], ["O", 0.1649, 0.8169, 0.643], ["O", 0.7696, 0.964, 0.7809], ["O", 0.4945, 0.5226, 0.9622], ["O", 0.7835, 0.8012, 0.8307], ["O", 0.8555, 0.8974, 0.7309], ["O", 0.3922, 0.4213, 0.6999], ["La", 0.7312, 0.7781, 0.934], ["La", 0.8351, 0.8312, 0.6776], ["O", 0.8614, 0.1862, 0.6427], ["La", 0.6614, 0.278, 0.862], ["O", 0.0138, 0.4983, 0.6416], ["La", 0.6696, 0.0913, 0.679], ["Ta", 0.7156, 0.5348, 0.7529], ["O", 0.0447, 0.2315, 0.8746], ["O", 0.8001, 0.7059, 0.886], ["O", 0.5142, 0.6326, 0.8425], ["Ta", 0.6809, 0.6149, 0.8527], ["O", 0.3328, 0.8857, 0.7322], ["La", 0.2897, 0.6143, 0.8609], ["La", 0.2962, 0.2581, 0.8664], ["O", 0.9844, 0.9801, 0.9627], ["Ta", 0.0147, 0.3599, 0.6681], ["O", 0.3375, 0.6685, 0.9655], ["La", 0.4419, 0.1301, 0.752], ["La", 0.9725, 0.5625, 0.8053], ["La", 0.5429, 0.37, 0.9302], ["O", 0.7809, 0.3667, 0.9053], ["La", 0.593, 0.3993, 0.6752], ["O", 0.8097, 0.649, 0.6446], ["O", 0.4826, 0.0004, 0.9629], ["O", 0.4818, 0.9795, 0.6441], ["O", 0.1696, 0.3544, 0.6424], ["O", 0.6576, 0.8766, 0.9662], ["O", 0.1512, 0.0509, 0.8983], ["O", 0.7867, 0.158, 0.8406], ["O", 0.1111, 0.9088, 0.834], ["O", 0.0291, 0.4736, 0.8474], ["La", 0.6847, 0.1148, 0.9331], ["O", 0.4159, 0.151, 0.8378], ["O", 0.0123, 0.1907, 0.6929], ["O", 0.1464, 0.8064, 0.9629], ["O", 0.5541, 0.4305, 0.8745], ["O", 0.2292, 0.1125, 0.714], ["O", 0.6595, 0.8322, 0.6438], ["O", 0.0008, 0.9856, 0.6446], ["O", 0.4948, 0.1512, 0.9045], ["Ta", 0.2995, 0.9676, 0.8202], ["O", 0.8195, 0.9977, 0.9084], ["O", 0.8448, 0.6848, 0.7765], ["O", 0.189, 0.3698, 0.9643], ["O", 0.6086, 0.8317, 0.7007], ["O", 0.8224, 0.6451, 0.9615], ["O", 0.4946, 0.5144, 0.643], ["O", 0.333, 0.1747, 0.9611], ["O", 0.0002, 0.4861, 0.966], ["La", 0.0572, 0.1761, 0.9314], ["O", 0.3481, 0.1777, 0.6447], ["O", 0.8635, 0.337, 0.6933], ["Ta", 0.3103, 0.7641, 0.7657], ["Ta", 0.2013, 0.2685, 0.7094], ["O", 0.1708, 0.4697, 0.6948], ["O", 0.755, 0.5106, 0.8319], ["La", 0.4156, 0.6262, 0.6765], ["La", 0.9929, 0.9459, 0.7868], ["O", 0.6767, 0.3079, 0.642], ["O", 0.1788, 0.5744, 0.7543]]}, "definitions": "The barrier for holes is the channel's valence edge less the insulator's, and that for electrons is the insulator's conduction edge less the channel's. By our own rule, the glass's valence edge passes over one filled level for every 20 anions, which in oxides usually puts it 0.2 to 0.7 eV under the highest, and with nitrogen can put it further. Its conduction edge passes over up to as many empty levels that are spread over fewer than ten atoms.", "run_times": ["r²SCAN and HSE06 on the channel's crystal (8 atoms): 8 s on 16 vCPUs (Intel Xeon).", "melt, quench and vibrations of the glass with PET-MAD, 6 runs (95 atoms): 2,157 to 3,503 s each on 4 vCPUs (AMD EPYC).", "r²SCAN relaxation of the glass in the DFT code, 6 runs (95 atoms): 153 to 1,189 s each on 16 vCPUs (AMD EPYC, Intel Xeon).", "levels of the glass in the DFT code, once with HSE06 and twice with dielectric-dependent PBE0, 6 runs (95 atoms): 379 to 467 s each on 16 vCPUs (AMD EPYC, Intel Xeon).", "melt and quench of the insulator on the channel with PET-MAD, 10 runs (264 atoms): 1,198 to 1,435 s each on 16 vCPUs (AMD EPYC).", "r²SCAN relaxation of the stack in the DFT code, 10 runs (360 atoms): 215 to 1,100 s each on 16 vCPUs (AMD EPYC, Intel Xeon)."]}